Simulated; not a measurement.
{"subject": "Diffusion of one O adatom on bare RuAl(110)", "series": ["Adatoms on bare RuAl(110), in which the adatom changes", "O adatoms on bare faces of compounds and semiconductors, in which the substrate changes"], "substrate": "The cell has Al₃₂Ru₃₂ and one adatom, in 11.91 × 10.31 Å at 125°, and is 21.8 Å high. The slab was cut from the bulk crystal, with 4 atomic layers. The lowest 2 are held at the bulk's places. Its lattice constants are r²SCAN+rVV10's. In r²SCAN+rVV10 this slab is slightly lower with weak magnetic moments, which may be an artefact of the functional. The clean slab was relaxed in each semilocal method, also from one random shake, which found nothing lower by over 0.02 eV.", "method": {"rev-vdW-DF2": "Plane-wave PAW in the DFT code, with a cutoff of 510 eV (the middle of a smooth one), 3 × 3 k-points centred on Γ, Gaussian smearing of 0.15 eV extrapolated to zero, and a dipole correction. Sites and saddles were run without spin, unless a test of each found a lower magnetic state. Each site and saddle is converged to 0.03 eV/Å on DFT's own forces, and each saddle's DFT curvature along its path is negative or nearly zero, unless a doubt says otherwise. Forces had an SCF tolerance of 1e-6 eV an atom, which is looser than the default. Each energy had the default, and the program's search for lower electronic states. In a magnetic slab that search keeps the order of the slab's moments.", "r²SCAN+rVV10": "Converged in the same way in the same cell, with a cutoff of 570 eV. Its points began at rev-vdW-DF2's, and it had no search of its own for other sites or paths.", "RPBE": "Converged in the same way in the same cell, with a cutoff of 510 eV. Its points began at rev-vdW-DF2's, and it had no search of its own for other sites or paths.", "search": "The learned potential PET-MAD-S v1.6.0, corrected to this case's 18 rev-vdW-DF2 points, proposed the structures. From 9 unlike places it found 3 sites and traced 5 paths between sites. Exchange with the surface's atoms isn't covered. Every energy here is DFT's, but which sites a saddle joins, and the stability of each point in other directions, rest on that corrected potential.", "left_out": "The energies have no zero-point or thermal part, and no spin–orbit coupling. The cell is neutral, and the surface has no defects but those named."}, "known_errors": ["Against 87 measured barriers on flat faces, mostly of metals, r²SCAN+rVV10's median error is 26% (0.08 eV), more often too high than too low, which misses our mark of 20%. Between cases that share an adatom or a substrate and differ by over 0.1 eV, it has the right order in 169 of 186 pairs, with a mean error of 47% of the mean difference. The measurements have errors too, and those of different laboratories sometimes differ severalfold. Only 9 of them aren't on metals (Ge(001), Si(001), TiO2(110), graphene), and there the median error is 31% (0.09 eV), or 26% in PBEsol.", "Against 26 measured adsorption energies of metal atoms, nearly all on metals, r²SCAN+rVV10's median error is 26% (0.53 eV; always guessing the measured median gives 15%), and it binds too strongly in 21. That misses our mark of 10%.", "A harder search from other starts, begun on another potential, was made for 19 random cases of this sort (4 slower ones, on the less symmetric faces above all, had not ended, and may do worse). It changed 1 of 18 barriers by over 0.03 eV (+0.12 eV), and 3 more had a value in only one of the searches. Rearranged structures are only met by chance, and it met one over 0.1 eV below the usual search's lowest in 4 of those cases. In one its lowest site was 0.1 eV (3%) lower.", "Thicker or wider slabs of this sort weren't tried with an adatom."], "meanings": "An adsorption energy is from the clean slab and the free atom, and is negative where the atom binds. A barrier for hopping is the highest saddle on the lowest route that was found from the adatom's lowest site to a copy of it, less that site's energy. A structure counts as rearranged, and not as a site, if an atom of the slab has left its place, or if the adatom lies over 2 Å below where it would touch the slab from above (by covalent radii).", "doubts": ["Some of these results are doubtful; see the notes after them."], "energies_eV": {"barrier for hopping, in the easiest direction": {"rev-vdW-DF2": 0.68, "r²SCAN+rVV10": 0.746, "RPBE": 0.614}, "adsorption energy": {"rev-vdW-DF2": -6.251, "r²SCAN+rVV10": -6.105, "RPBE": -5.531}}, "agreement_between_methods": ["The barrier for hopping spans 0.132 eV among these 3 methods, or 19% of their mean size.", "The adsorption energy spans 0.720 eV among these 3 methods, or 12% of their mean size.", "They agree on the sign of each energy that more than one of them gives."], "rates_per_second": {"about": "At 25, 100, 250 and 400 °C, for crossing one copy of that saddle from the site that its barrier counts from, by transition-state theory with no tunnelling or recrossing. Every method takes rev-vdW-DF2's prefactors, which treat the adatom alone, on a held slab, as a quantum harmonic oscillator. The prefactors haven't been checked against measurements, and an error of 0.1 eV in a barrier changes a rate 49-fold at 25 °C and 5.6-fold at 400 °C.", "hopping, in the easiest direction": {"prefactor": "1.0e13, 9.9e12, 9.7e12, 9.6e12 (from vibrations of 11.1, 12.5 and 14.8 THz at the site, and 13.9 and 15.5 THz across the saddle)", "rev-vdW-DF2": "3.3e1, 6.5e3, 2.7e6, 7.8e7", "r²SCAN+rVV10": "2.5e0, 8.3e2, 6.3e5, 2.5e7", "RPBE": "4.3e2, 5.1e4, 1.2e7, 2.4e8", "fastest_over_slowest": "1.7e2, 61, 19, 9.7"}}, "routes_in_rev-vdW-DF2": {"barrier for hopping, in the easiest direction": "Routes of this height span the whole plane. On the corrected potential one of them has 2 moves, of 1.9 and 1.9 Å, and advances by (-3.0, 0.0) Å."}, "sites_and_saddles_in_rev-vdW-DF2": {"lowest site": {"nearest_neighbours_A": "1 Al at 1.80, 2 Ru at 2.03", "height_over_the_clean_slab's_outermost_atom_A": 1.09, "most_displaced_atom_of_the_slab": "Al, by 0.23 Å", "adatom's_Bader_charge_e": -1.18, "adatom's_Hirshfeld_moment_muB": 0.0, "change_in_the_work_function_eV": 0.16, "atoms_around_the_adatom_A": "O 0.00 0.00 0.00; Al 0.00 1.47 -1.04; Ru 1.47 -0.89 -1.07; Ru -1.47 -0.89 -1.07; Al 0.00 -3.06 -1.13; Al 0.00 -0.86 -3.23; Al -2.97 1.27 -1.11; Al 2.97 1.27 -1.11; Ru -1.48 1.24 -3.20; Ru 1.48 1.24 -3.20; Ru 1.52 3.44 -1.14; Ru -1.53 3.44 -1.14"}, "saddle of the hop": {"energy_over_the_lowest_site_eV": 0.68, "nearest_neighbours_A": "1 Al at 1.78, 1 Ru at 1.95", "height_over_the_clean_slab's_outermost_atom_A": 1.24, "most_displaced_atom_of_the_slab": "Al, by 0.22 Å", "adatom's_Bader_charge_e": -1.22, "adatom's_Hirshfeld_moment_muB": 0.0, "change_in_the_work_function_eV": 0.22, "adatom's_rough_share_of_the_motion_along_the_path": 0.88, "atoms_around_the_adatom_A": "O 0.00 0.00 0.00; Al -0.88 0.99 -1.19; Ru 0.68 -1.34 -1.24; Al 2.08 0.89 -1.22; Ru -2.31 -1.32 -1.26; Ru 0.64 3.04 -1.32; Ru 0.62 0.77 -3.33; Al -0.85 -1.34 -3.37; Al -0.84 -3.44 -1.30; Ru 3.52 -1.30 -1.31; Ru -2.39 2.95 -1.29; Al -3.83 0.79 -1.23; Ru -2.34 0.77 -3.36"}, "other site 1": {"energy_over_the_lowest_site_eV": 0.039, "nearest_neighbours_A": "2 Al at 1.84, 2 Ru at 2.34", "height_over_the_clean_slab's_outermost_atom_A": 1.02, "most_displaced_atom_of_the_slab": "Al, by 0.15 Å", "adatom's_Bader_charge_e": -1.44, "adatom's_Hirshfeld_moment_muB": 0.0, "change_in_the_work_function_eV": 0.11, "atoms_around_the_adatom_A": "O 0.00 0.00 0.00; Al 1.59 0.00 -0.91; Al -1.59 0.00 -0.91; Ru 0.00 -2.08 -1.08; Ru 0.00 2.08 -1.08; Ru 0.00 0.00 -3.14; Ru -3.02 -2.12 -1.07; Ru 3.02 -2.12 -1.07; Ru 3.02 2.12 -1.07; Ru -3.02 2.12 -1.07; Al -1.49 -2.11 -3.16; Al -1.49 2.11 -3.16; Al 1.49 2.11 -3.16; Al 1.49 -2.11 -3.16"}}, "clean_surface": {"work_function_eV": {"rev-vdW-DF2": 4.91, "r²SCAN+rVV10": 4.83, "RPBE": 4.59}, "top_layer's_d_band_centre_from_the_Fermi_level_eV": {"rev-vdW-DF2": {"Ru": -0.86}}, "largest_Hirshfeld_moment_of_an_atom_muB": {"rev-vdW-DF2": 0.0, "r²SCAN+rVV10": 0.32, "RPBE": 0.0}}, "free_atom": {"moment_muB": {"rev-vdW-DF2": 2.0, "r²SCAN+rVV10": 2.0, "RPBE": 2.0}}, "notes_on_the_results": {"doubts": ["For the other site 1, the program warned in r²SCAN+rVV10 that a lower magnetic order may exist.", "The clean slab is magnetic in r²SCAN+rVV10 (up to 0.32 μB on an atom), but not in rev-vdW-DF2 and RPBE. That magnetism may be an error of the functional, which its values then carry."]}, "run_times": ["r²SCAN+rVV10 relaxation of a clean slab (64 atoms): 1,254 s on 16 vCPUs (AMD EPYC).", "rev-vdW-DF2 relaxation of a clean slab, 2 runs (64 atoms): 90 to 283 s each on 16 vCPUs (AMD EPYC).", "search for sites and paths on the learned potential PET-MAD-S v1.6.0 (65 atoms): 69 s on 8 vCPUs (AMD EPYC).", "rev-vdW-DF2 single points that steer the search in the DFT code, 4 runs (65 atoms): 39 to 221 s each on 16 vCPUs (AMD EPYC, AMD EPYC 9755, Intel Xeon).", "search for sites and paths on the learned potential PET-MAD-S v1.6.0, corrected to the DFT points so far, 3 runs (65 atoms): 202 to 442 s each on 8 vCPUs (AMD EPYC).", "rev-vdW-DF2 points that settle a minimum, and its search for lower states, in the DFT code, 2 runs (65 atoms): 205 to 251 s each on 16 vCPUs (AMD EPYC, Intel Xeon).", "rev-vdW-DF2 points that settle a saddle, and its search for lower states, in the DFT code, 2 runs (65 atoms): 252 to 274 s each on 16 vCPUs (AMD EPYC).", "rev-vdW-DF2 single point of a clean slab, with the search for lower states, in the DFT code (64 atoms): 223 s on 16 vCPUs (Intel Xeon 6975P-C).", "rev-vdW-DF2 states of a free atom in the DFT code (1 atoms): 38 s on 8 vCPUs (AMD EPYC).", "rev-vdW-DF2 single points for the adatom's vibrations in the DFT code, 2 runs (65 atoms): 115 to 294 s each on 16 vCPUs (AMD EPYC, Intel Xeon).", "r²SCAN+rVV10 single point of a clean slab, with the search for lower states, in the DFT code (64 atoms): 693 s on 16 vCPUs (Intel Xeon).", "r²SCAN+rVV10 states of a free atom in the DFT code (1 atoms): 51 s on 8 vCPUs (AMD EPYC).", "r²SCAN+rVV10 points that settle a minimum, and its search for lower states, in the DFT code, 2 runs (65 atoms): 608 to 3,677 s each on 16 vCPUs (AMD EPYC, Intel Xeon).", "r²SCAN+rVV10 points that settle a saddle, and its search for lower states, in the DFT code, 2 runs (65 atoms): 850 to 973 s each on 16 vCPUs (AMD EPYC).", "RPBE relaxation of a clean slab, 2 runs (64 atoms): 79 to 199 s each on 16 vCPUs (AMD EPYC).", "RPBE single point of a clean slab, with the search for lower states, in the DFT code (64 atoms): 367 s on 16 vCPUs (Intel Xeon).", "RPBE states of a free atom in the DFT code (1 atoms): 16 s on 8 vCPUs (AMD EPYC).", "RPBE points that settle a minimum, and its search for lower states, in the DFT code, 2 runs (65 atoms): 158 to 383 s each on 16 vCPUs (AMD EPYC, Intel Xeon).", "RPBE points that settle a saddle, and its search for lower states, in the DFT code, 2 runs (65 atoms): 168 to 261 s each on 16 vCPUs (AMD EPYC)."]}